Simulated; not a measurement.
{"material": "SrSnO₃/Sr₀.₅Ca₀.₅HfO₃ on SrSnO₃(001)", "family": "junctions of perovskite oxides", "design": {"substrate": "SrSnO3", "face": "001", "first": "SrSnO3", "second": "Sr0.5Ca0.5HfO3"}, "junction": "SrSnO₃/Sr₀.₅Ca₀.₅HfO₃ on SrSnO₃(001)", "structure": "perovskite", "substrate": "SrSnO₃", "face": "(001)", "method": {"program": "dft", "version": "0.2.0 for most permittivities and relaxations of superlattices", "settings": "PAW at 520 eV. Each layer is relaxed in r²SCAN as a strained bulk crystal. Its band edges are those of a dielectric-dependent hybrid, which is PBE0 with its share of exact exchange set once to the inverse of the layer's electronic permittivity in r²SCAN. r²SCAN adds the shifts from a finer k-mesh and from spin–orbit coupling. The potentials at the atoms of an r²SCAN superlattice line up the two layers, whose middles are held while the interfaces relax, and the barriers are the mean of its two interfaces'."}, "check_against_measurements": {"summary": "The barrier for holes was compared with five measured junctions (Schafranek et al., 2011; Treske et al., 2015; Baniecki et al., 2017; Kim et al., 2019; Hoffmann et al., 2026), which are too few for a verdict. Two of the five are photoemission values that their authors think 0.3 and 0.4 eV too small, and two more junctions were left out since laboratories disagree. Its mean error was 0.58 eV in a value, more than the measured values' mean size of 0.34 eV, and 0.43 eV in a change between two junctions, which beats predicting no change (0.73 eV) only through one of the five. Two barriers calculated as 1.1 eV were measured as 0.16 and 0.30 eV, and one calculated as −0.54 eV as 0.15 eV. HSE06, which hadn't been chosen beforehand, did better on the same five, with 0.37 eV in a value and 0.16 eV in a change. The barrier for electrons did worse than predicting no change, with a mean error of 1.2 eV on six junctions, whose values were derived from valence offsets and gaps, or from tunnelling fits that their authors call underestimates (Kim et al., 2017 and 2019; Cho et al., 2021). Alloys and the gaps are unchecked.", "properties": {"barrier for holes": {"bar": "missed, with too few cases, an error in a change of 0.43 eV, against a bar of 0.35 and 0.73 for predicting no change, and an error in a value of 0.58 eV, against a bar of 0.17", "least_change_taken_as_resolved": "0.75 eV"}}, "failed": {"barrier for electrons": "an error in a change of 0.83 eV, against a bar of 0.13 and 0.27 for predicting no change"}}, "warnings": "An alloy is one small ordered cell, the interfaces are undoped, and the atoms don't vibrate. Whether a layer could be grown, or would relax its strain, separate or take another structure, is untested. Each bulk layer keeps a centre of inversion, so a ferroelectric is calculated unpolarised. The superlattice's free planes can polarise. In five junctions with a titanate, barring their moves in the plane changed the r²SCAN line-up by up to 0.05 eV. Relaxed in the DFT code's r²SCAN, eleven alloys' lattice constants lay from 0.1% below to 0.8% above the interpolated ones, so an alloy's strains can be out by that much. Two B cations in equal amounts are in rock-salt order, whose gap may be far from a random alloy's. The layers share an AO plane at one interface and a BO₂ plane at the other, and the barriers are the mean of the two. Those planes leave no charge even where the cations' valences differ, so any electron gas is left out.", "definitions": "The barrier for electrons is the second layer's conduction edge less the first's, and that for holes is the first's valence edge less the second's. Of the four methods, the last is the result, and the only one that the check against measurements speaks of. The substrate only sets the lattice in the plane. Strain is positive under tension, against a lattice that in an alloy is interpolated linearly between calculated ones.", "barriers_from_the_first_layer_into_the_second_eV": {"r²SCAN": {"electrons": 2.156, "holes": -0.006}, "HSE06": {"electrons": 2.406, "holes": -0.08}, "dielectric-dependent hybrid": {"electrons": 2.426, "holes": -0.132}, "that hybrid with spin–orbit coupling": {"electrons": 2.388, "holes": -0.175}}, "calculated_alignment": "staggered (type II)", "layers": [{"material": "SrSnO₃", "is_an_ordered_model_of_an_alloy": false, "strains_along_the_cell_vectors_in_the_plane_percent": [0.0, 0.0], "principal_strains_in_the_plane_percent": [0.0, 0.0], "strain_along_the_growth_percent": -0.06, "mean_bonds_A": {"Sn–O": 2.06}, "mean_B_O_B_angles_degrees": {"in the plane": 158.3, "across the plane": 158.1}, "electronic_permittivity_r2scan": 3.98, "share_of_exact_exchange": 0.251, "orbitals_of_the_edges_r2scan": {"valence": {"O 2p": 0.992, "Sr 4p": 0.006}, "conduction": {"O 2s": 0.236, "O 2p": 0.208, "Sn 5s": 0.456, "Sr 4s": 0.007, "Sr 5s": 0.092}}, "gap_eV": {"r²SCAN": 2.631, "HSE06": 3.542, "dielectric-dependent hybrid": 4.276, "that hybrid with spin–orbit coupling": 4.281}, "structure_before_relaxing_A": {"symbols": ["O", "O", "O", "O", "O", "O", "O", "O", "O", "O", "O", "O", "Sn", "Sn", "Sn", "Sn", "Sr", "Sr", "Sr", "Sr"], "cell": [[5.723, 0.0, 0.0], [0.0, 5.723, 0.0], [0.0, 0.0, 8.094]], "positions": [[1.287675, 1.573825, -0.202339], [4.149175, 1.287675, 0.202339], [1.573825, 4.435325, -0.202339], [4.435325, 4.149175, 0.202339], [0.286166, 0.0, 2.0235], [2.575334, 2.8615, 2.0235], [1.287675, 1.573825, 4.249339], [4.149175, 1.287675, 3.844661], [1.573825, 4.435325, 4.249339], [4.435325, 4.149175, 3.844661], [-0.286166, 0.0, 6.0705], [3.147666, 2.8615, 6.0705], [0.0, 0.0, 0.0], [2.8615, 2.8615, 0.0], [0.0, 0.0, 4.047], [2.8615, 2.8615, 4.047], [2.8615, 0.0, 2.0235], [0.0, 2.8615, 2.0235], [2.8615, 0.0, 6.0705], [0.0, 2.8615, 6.0705]]}, "structure_after_relaxing_A": {"symbols": ["O", "O", "O", "O", "O", "O", "O", "O", "O", "O", "O", "O", "Sn", "Sn", "Sn", "Sn", "Sr", "Sr", "Sr", "Sr"], "cell": [[5.723, 0.0, 0.0], [0.0, 5.723, 0.0], [0.0, 0.0, 8.089537]], "positions": [[1.243903, 1.615774, 7.803698], [4.105403, 1.245726, 0.285839], [1.617597, 4.477274, 7.803698], [4.479097, 4.107226, 0.285839], [0.38416, 0.076092, 2.022384], [2.47734, 2.937592, 2.022384], [1.243903, 1.615774, 4.330608], [4.105403, 1.245726, 3.758929], [1.617597, 4.477274, 4.330608], [4.479097, 4.107226, 3.758929], [5.33884, -0.076092, 6.067153], [3.24566, 2.785408, 6.067153], [0.0, 0.0, -0.0], [2.8615, 2.8615, -0.0], [-0.0, 0.0, 4.044769], [2.8615, 2.8615, 4.044769], [2.892675, -0.151391, 2.022384], [-0.031175, 2.710109, 2.022384], [2.830325, 0.151391, 6.067153], [0.031175, 3.012891, 6.067153]]}}, {"material": "Sr₀.₅Ca₀.₅HfO₃", "is_an_ordered_model_of_an_alloy": true, "strains_along_the_cell_vectors_in_the_plane_percent": [0.23, 0.23], "principal_strains_in_the_plane_percent": [0.23, 0.23], "strain_along_the_growth_percent": 0.04, "mean_bonds_A": {"Hf–O": 2.085}, "mean_B_O_B_angles_degrees": {"in the plane": 152.1, "across the plane": 151.6}, "electronic_permittivity_r2scan": 4.09, "share_of_exact_exchange": 0.245, "orbitals_of_the_edges_r2scan": {"valence": {"O 2p": 0.981, "Hf 5p": 0.007, "Hf 4f": 0.009}, "conduction": {"O 2p": 0.03, "Hf 5d": 0.969}}, "gap_eV": {"r²SCAN": 4.781, "HSE06": 5.868, "dielectric-dependent hybrid": 6.57, "that hybrid with spin–orbit coupling": 6.493}, "structure_before_relaxing_A": {"symbols": ["O", "O", "O", "O", "O", "O", "O", "O", "O", "O", "O", "O", "Hf", "Hf", "Hf", "Hf", "Sr", "Ca", "Sr", "Ca"], "cell": [[5.723, 0.0, 0.0], [0.0, 5.723, 0.0], [0.0, 0.0, 8.064988]], "positions": [[1.287675, 1.573825, -0.201604], [4.149175, 1.287675, 0.201604], [1.573825, 4.435325, -0.201604], [4.435325, 4.149175, 0.201604], [0.28618, 0.0, 2.016247], [2.57532, 2.8615, 2.016247], [1.287675, 1.573825, 4.234098], [4.149175, 1.287675, 3.83089], [1.573825, 4.435325, 4.234098], [4.435325, 4.149175, 3.83089], [-0.28618, 0.0, 6.048741], [3.14768, 2.8615, 6.048741], [0.0, 0.0, 0.0], [2.8615, 2.8615, 0.0], [0.0, 0.0, 4.032494], [2.8615, 2.8615, 4.032494], [2.8615, 0.0, 2.016247], [0.0, 2.8615, 2.016247], [2.8615, 0.0, 6.048741], [0.0, 2.8615, 6.048741]]}, "structure_after_relaxing_A": {"symbols": ["O", "O", "O", "O", "O", "O", "O", "O", "O", "O", "O", "O", "Hf", "Hf", "Hf", "Hf", "Sr", "Ca", "Sr", "Ca"], "cell": [[5.723, 0.0, 0.0], [0.0, 5.723, 0.0], [0.0, 0.0, 8.079507]], "positions": [[1.16922, 1.693223, 7.655894], [4.042576, 1.181984, 0.26944], [1.680424, 4.541016, 7.810067], [4.55378, 4.029777, 0.423612], [0.420427, 0.261886, 2.019877], [2.336019, 2.889888, 2.019877], [1.16922, 1.693223, 4.463366], [4.042576, 1.181984, 3.770314], [1.680424, 4.541016, 4.309193], [4.55378, 4.029777, 3.616141], [5.302573, -0.261886, 6.05963], [3.386981, 2.833112, 6.05963], [-0.0, -0.0, -0.0], [2.8615, 2.8615, -0.0], [-0.0, -0.0, 4.039753], [2.8615, 2.8615, 4.039753], [2.894408, -0.188011, 2.019877], [-0.026882, 2.656942, 2.019877], [2.828592, 0.188011, 6.05963], [0.026882, 3.066058, 6.05963]]}}], "superlattice": {"thicknesses_A": {"Sr₀.₅Ca₀.₅HfO₃": 22.2, "SrSnO₃": 26.3}, "atoms_held": [1, 3, 6, 8, 11, 14, 17, 20, 23, 26, 29, 31, 34, 36, 39, 42, 45, 48, 51, 53, 56, 59, 63, 66, 70, 73, 76, 79, 82, 85, 89, 92, 95, 98, 102, 105, 108, 111, 115, 118], "structure_before_relaxing_A": {"symbols": ["O", "O", "O", "O", "O", "O", "O", "O", "O", "O", "O", "O", "O", "O", "O", "O", "O", "O", "O", "O", "O", "O", "O", "O", "O", "O", "O", "O", "O", "O", "O", "O", "O", "Hf", "Hf", "Hf", "Hf", "Hf", "Hf", "Hf", "Hf", "Hf", "Hf", "Hf", "Sr", "Sr", "Sr", "Ca", "Ca", "Ca", "Sr", "Sr", "Ca", "Ca", "Ca", "O", "O", "O", "O", "O", "O", "O", "O", "O", "O", "O", "O", "O", "O", "O", "O", "O", "O", "O", "O", "O", "O", "O", "O", "O", "O", "O", "O", "O", "O", "O", "O", "O", "O", "O", "O", "O", "O", "O", "Sn", "Sn", "Sn", "Sn", "Sn", "Sn", "Sn", "Sn", "Sn", "Sn", "Sn", "Sn", "Sn", "Sr", "Sr", "Sr", "Sr", "Sr", "Sr", "Sr", "Sr", "Sr", "Sr", "Sr", "Sr", "Sr"], "cell": [[5.723, 0.0, 0.0], [0.0, 5.723, 0.0], [0.0, 0.0, 48.50964]], "positions": [[1.16922, 1.693223, 48.086027], [1.16922, 1.693223, 7.655894], [1.16922, 1.693223, 15.735401], [4.042576, 1.181984, 8.348947], [4.042576, 1.181984, 16.428454], [1.680424, 4.541016, 48.2402], [1.680424, 4.541016, 7.810067], [1.680424, 4.541016, 15.889574], [4.55378, 4.029777, 8.503119], [4.55378, 4.029777, 16.582626], [0.420427, 0.261886, 2.019877], [0.420427, 0.261886, 10.099384], [0.420427, 0.261886, 18.178891], [2.336019, 2.889888, 2.019877], [2.336019, 2.889888, 10.099384], [2.336019, 2.889888, 18.178891], [1.16922, 1.693223, 4.463366], [1.16922, 1.693223, 12.542873], [1.16922, 1.693223, 20.62238], [4.042576, 1.181984, 3.770314], [4.042576, 1.181984, 11.849821], [4.042576, 1.181984, 19.929328], [1.680424, 4.541016, 4.309193], [1.680424, 4.541016, 12.3887], [1.680424, 4.541016, 20.468207], [4.55378, 4.029777, 3.616141], [4.55378, 4.029777, 11.695648], [4.55378, 4.029777, 19.775155], [5.302573, 5.461114, 6.05963], [5.302573, 5.461114, 14.139137], [3.386981, 2.833112, 6.05963], [3.386981, 2.833112, 14.139137], [3.386981, 2.833112, 22.218644], [0.0, 0.0, 0.0], [0.0, 0.0, 8.079507], [0.0, 0.0, 16.159014], [2.8615, 2.8615, 8.079507], [2.8615, 2.8615, 16.159014], [0.0, 0.0, 4.039753], [0.0, 0.0, 12.11926], [0.0, 0.0, 20.198767], [2.8615, 2.8615, 4.039753], [2.8615, 2.8615, 12.11926], [2.8615, 2.8615, 20.198767], [2.894408, 5.534989, 2.019877], [2.894408, 5.534989, 10.099384], [2.894408, 5.534989, 18.178891], [5.696118, 2.656942, 2.019877], [5.696118, 2.656942, 10.099384], [5.696118, 2.656942, 18.178891], [2.828592, 0.188011, 6.05963], [2.828592, 0.188011, 14.139137], [0.026882, 3.066058, 6.05963], [0.026882, 3.066058, 14.139137], [0.026882, 3.066058, 22.218644], [1.243903, 1.615774, 23.955189], [1.243903, 1.615774, 32.044726], [1.243903, 1.615774, 40.134263], [4.105403, 1.245726, 24.526867], [4.105403, 1.245726, 32.616404], [4.105403, 1.245726, 40.705941], [4.105403, 1.245726, 0.285839], [1.617597, 4.477274, 23.955189], [1.617597, 4.477274, 32.044726], [1.617597, 4.477274, 40.134263], [4.479097, 4.107226, 24.526867], [4.479097, 4.107226, 32.616404], [4.479097, 4.107226, 40.705941], [4.479097, 4.107226, 0.285839], [0.38416, 0.076092, 26.263412], [0.38416, 0.076092, 34.352949], [0.38416, 0.076092, 42.442486], [2.47734, 2.937592, 26.263412], [2.47734, 2.937592, 34.352949], [2.47734, 2.937592, 42.442486], [1.243903, 1.615774, 28.571636], [1.243903, 1.615774, 36.661173], [1.243903, 1.615774, 44.75071], [4.105403, 1.245726, 27.999957], [4.105403, 1.245726, 36.089494], [4.105403, 1.245726, 44.179031], [1.617597, 4.477274, 28.571636], [1.617597, 4.477274, 36.661173], [1.617597, 4.477274, 44.75071], [4.479097, 4.107226, 27.999957], [4.479097, 4.107226, 36.089494], [4.479097, 4.107226, 44.179031], [5.33884, 5.646908, 22.218644], [5.33884, 5.646908, 30.308181], [5.33884, 5.646908, 38.397718], [5.33884, 5.646908, 46.487255], [3.24566, 2.785408, 30.308181], [3.24566, 2.785408, 38.397718], [3.24566, 2.785408, 46.487255], [0.0, -0.0, 24.241028], [0.0, -0.0, 32.330565], [0.0, -0.0, 40.420102], [2.8615, 2.8615, 24.241028], [2.8615, 2.8615, 32.330565], [2.8615, 2.8615, 40.420102], [2.8615, 2.8615, -0.0], [0.0, -0.0, 28.285797], [0.0, -0.0, 36.375334], [0.0, -0.0, 44.464871], [2.8615, 2.8615, 28.285797], [2.8615, 2.8615, 36.375334], [2.8615, 2.8615, 44.464871], [2.892675, 5.571609, 26.263412], [2.892675, 5.571609, 34.352949], [2.892675, 5.571609, 42.442486], [5.691825, 2.710109, 26.263412], [5.691825, 2.710109, 34.352949], [5.691825, 2.710109, 42.442486], [2.830325, 0.151391, 22.218644], [2.830325, 0.151391, 30.308181], [2.830325, 0.151391, 38.397718], [2.830325, 0.151391, 46.487255], [0.031175, 3.012891, 30.308181], [0.031175, 3.012891, 38.397718], [0.031175, 3.012891, 46.487255]]}, "structure_after_relaxing_A": {"symbols": ["O", "O", "O", "O", "O", "O", "O", "O", "O", "O", "O", "O", "O", "O", "O", "O", "O", "O", "O", "O", "O", "O", "O", "O", "O", "O", "O", "O", "O", "O", "O", "O", "O", "Hf", "Hf", "Hf", "Hf", "Hf", "Hf", "Hf", "Hf", "Hf", "Hf", "Hf", "Sr", "Sr", "Sr", "Ca", "Ca", "Ca", "Sr", "Sr", "Ca", "Ca", "Ca", "O", "O", "O", "O", "O", "O", "O", "O", "O", "O", "O", "O", "O", "O", "O", "O", "O", "O", "O", "O", "O", "O", "O", "O", "O", "O", "O", "O", "O", "O", "O", "O", "O", "O", "O", "O", "O", "O", "O", "Sn", "Sn", "Sn", "Sn", "Sn", "Sn", "Sn", "Sn", "Sn", "Sn", "Sn", "Sn", "Sn", "Sr", "Sr", "Sr", "Sr", "Sr", "Sr", "Sr", "Sr", "Sr", "Sr", "Sr", "Sr", "Sr"], "cell": [[5.723, 0.0, 0.0], [0.0, 5.723, 0.0], [0.0, 0.0, 48.50964]], "positions": [[1.253207, 1.631803, 48.186262], [1.16922, 1.693223, 7.655894], [1.170691, 1.69471, 15.73664], [4.042576, 1.181984, 8.348947], [4.040558, 1.184023, 16.428011], [1.661645, 4.510909, 48.249993], [1.680424, 4.541016, 7.810067], [1.679584, 4.543648, 15.893194], [4.55378, 4.029777, 8.503119], [4.55326, 4.033585, 16.591443], [0.408632, 0.23666, 2.029311], [0.420427, 0.261886, 10.099384], [0.417096, 0.27074, 18.185325], [2.338557, 2.911889, 2.020229], [2.336019, 2.889888, 10.099384], [2.338439, 2.89674, 18.186296], [1.167245, 1.69371, 4.453032], [1.16922, 1.693223, 12.542873], [1.154929, 1.721532, 20.620893], [4.038245, 1.178503, 3.768966], [4.042576, 1.181984, 11.849821], [4.041035, 1.196524, 19.929215], [1.680303, 4.540548, 4.317135], [1.680424, 4.541016, 12.3887], [1.690533, 4.565297, 20.462229], [4.558133, 4.022949, 3.617128], [4.55378, 4.029777, 11.695648], [4.55311, 4.043764, 19.807677], [5.298999, 5.459725, 6.062034], [5.302573, 5.461114, 14.139137], [3.386833, 2.830949, 6.056968], [3.386981, 2.833112, 14.139137], [3.367254, 2.816825, 22.23192], [0.016646, 0.006404, 0.014325], [0.0, 0.0, 8.079507], [-0.000651, 0.004635, 16.162], [2.8615, 2.8615, 8.079507], [2.861512, 2.864673, 16.161862], [-0.003019, -0.00337, 4.044485], [0.0, 0.0, 12.11926], [0.002733, 0.017292, 20.204781], [2.863167, 2.865332, 4.039117], [2.8615, 2.8615, 12.11926], [2.852705, 2.867948, 20.204979], [2.89108, 5.548713, 2.0016], [2.894408, 5.534989, 10.099384], [2.894559, 5.54078, 18.186434], [5.68412, 2.648657, 2.008888], [5.696118, 2.656942, 10.099384], [5.692157, 2.667665, 18.201447], [2.827794, 0.190664, 6.059279], [2.828592, 0.188011, 14.139137], [0.028686, 3.065729, 6.055301], [0.026882, 3.066058, 14.139137], [0.032025, 3.085949, 22.257366], [1.183388, 1.660851, 23.856512], [1.243903, 1.615774, 32.044726], [1.244199, 1.616401, 40.132044], [4.061461, 1.208868, 24.522646], [4.105403, 1.245726, 32.616404], [4.105798, 1.246913, 40.70522], [4.10962, 1.260096, 0.295379], [1.605295, 4.467404, 23.922065], [1.617597, 4.477274, 32.044726], [1.617644, 4.478277, 40.134865], [4.479308, 4.094796, 24.573151], [4.479097, 4.107226, 32.616404], [4.47928, 4.108513, 40.705231], [4.522403, 4.065845, 0.381716], [0.399043, 0.099023, 26.246132], [0.38416, 0.076092, 34.352949], [0.386255, 0.082862, 42.441883], [2.460645, 2.915601, 26.249887], [2.47734, 2.937592, 34.352949], [2.474424, 2.936339, 42.443248], [1.245699, 1.608425, 28.578358], [1.243903, 1.615774, 36.661173], [1.253475, 1.611002, 44.758007], [4.106434, 1.239522, 27.996127], [4.105403, 1.245726, 36.089494], [4.10756, 1.252336, 44.181801], [1.618827, 4.472728, 28.558231], [1.617597, 4.477274, 36.661173], [1.614605, 4.476611, 44.751963], [4.478504, 4.103321, 27.987754], [4.479097, 4.107226, 36.089494], [4.475586, 4.112509, 44.158645], [5.317384, 5.505037, 22.226773], [5.341009, 5.640856, 30.303501], [5.33884, 5.646908, 38.397718], [5.349069, 5.63724, 46.482066], [3.244309, 2.786899, 30.303336], [3.24566, 2.785408, 38.397718], [3.267674, 2.81416, 46.492134], [-0.016874, -0.003472, 24.22674], [0.0, 0.0, 32.330565], [0.000276, 0.001142, 40.41957], [2.863625, 2.860669, 24.222934], [2.8615, 2.8615, 32.330565], [2.86125, 2.862529, 40.421037], [2.858552, 2.864984, 0.021567], [0.002632, -0.003668, 28.276462], [0.0, 0.0, 36.375334], [-0.003467, -0.000757, 44.461866], [2.859424, 2.852378, 28.276449], [2.8615, 2.8615, 36.375334], [2.865968, 2.868208, 44.467765], [2.898201, 5.547922, 26.270909], [2.892675, 5.571609, 34.352949], [2.893167, 5.574944, 42.441274], [5.686912, 2.698636, 26.252964], [5.691825, 2.710109, 34.352949], [5.692983, 2.710657, 42.438308], [2.8263, 0.179546, 22.249269], [2.83017, 0.147344, 30.305206], [2.830325, 0.151391, 38.397718], [2.832282, 0.168506, 46.467305], [0.030548, 3.01084, 30.305923], [0.031175, 3.012891, 38.397718], [0.039156, 3.008097, 46.476071]]}}, "run_times": ["r²SCAN relaxation of a strained layer in the DFT code, 4 runs (20 atoms): 24 to 62 s each on 16 vCPUs (AMD EPYC).", "r²SCAN bands and permittivity of a strained layer in the DFT code, 2 runs (20 atoms): 63 to 349 s each on 16 vCPUs (AMD EPYC, Intel Xeon).", "r²SCAN, HSE06, dielectric-dependent hybrid and spin–orbit levels of a strained layer in the DFT code, 2 runs (20 atoms): 184 to 308 s each on 16 vCPUs (Intel Xeon).", "r²SCAN relaxation of the superlattice (120 atoms): 212 s on 16 vCPUs (AMD EPYC)."]}